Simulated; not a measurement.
{"formula": "Ba3In2O6", "space_group": "I4/mmm", "property": "point defect", "of": {"defect": "Ba on In's site"}, "method": {"name": "HSE06 supercell at one k-point, with the atoms held where r²SCAN left them after a search in PBEsol, and corrected for its size", "program": "VASP 6.6.1, with our DFT code for the band gap and the permittivities, and pydefect 0.10.1 for the correction", "known_error": "This sort of defect wasn't checked systematically, but donors' levels deeper than 0.1 eV were 0.3 eV from measured ones on average, and anion vacancies' 0.5 eV."}, "notes": ["Charges from +1 to −1 were calculated, in a supercell of 99 atoms whose images lie 12.6 Å apart. There, at one mean-value k-point, away from Γ, VASP relaxed eight defect structures with PBEsol, and then, with r²SCAN, the best at each charge that the defect held. A relaxation stops, often at its first step in the second functional, once it is predicted to gain under 4 meV more in the first or 8 meV in the second, and that gain is counted. One that runs out of steps may have up to 50 meV left. The size correction (after Kumagai and Oba) uses a static permittivity of 17 to 25 by axis.", "This Ba has no valence electron left to give once the defect's charge is −1, so at +1 the further holes are on the host's atoms, some of which may have formed a new bond. Only the nearest neighbours are listed, so longer bonds may be left out.", "The remaining notes are on the crystal's structure and ground state.", "The gap of an oxide of Zn, Cd, In or tetravalent Sn in r²SCAN is often half the real one."], "caution": "Some of these results are doubtful; see the notes after them.", "structure": {"cell": {"a": 4.203, "c": 21.653}, "sites": [["Ba", "2a", 0, 0, 0], ["Ba", "4e", 0, 0, 0.1831], ["In", "4e", 0, 0, 0.3977], ["O", "4e", 0, 0, 0.3016], ["O", "8g", 0, 0.5, 0.084]], "relaxed_in": "r²SCAN", "starting_structure": "a measured one from the Crystallography Open Database"}, "values": {"host_band_gap_eV": 2.1, "stable_charges": [1, -1], "transition_levels": [{"charges": "+1/-1", "above_valence_band_eV": 0.82, "below_conduction_band_eV": 1.27}]}, "ground_state": {"method": "r²SCAN", "program": "our DFT code", "energy_above_hull_meV_per_atom": 0, "magnetic_order": "none"}, "notes_on_the_results": {"notes": ["VASP then ran HSE06 on three of the defect's structures and on the perfect cell, with the atoms held. Those are the states that were stable in r²SCAN or might become so, and the hybrid hasn't tested any other charge. The valence-band top is the perfect cell's highest level, moved by r²SCAN's step from its k-point to the true top, and the gap of 2.1 eV is HSE06's by our DFT code.", "As the Fermi level rises through the gap, the defect's charge goes from +1 to −1. (+1/−1) lies 0.82 eV above the valence-band top and 1.27 eV below the conduction-band bottom. It takes more than one electron at once (negative U), and there the charge 0 lies 0.37 eV higher.", "Counting from the valence-band top, the study from r²SCAN's energies, in the same gap, has (+1/−1) at 0.69 eV.", "At a charge of −1, it has 5 O at 2.39 to 2.45 Å, where In had 5 O at 2.08 to 2.14 Å. At a charge of +1, it has 5 O at 2.42 to 2.78 Å, where In had 5 O at 2.08 to 2.14 Å, and lies 0.9 Å off the site, and one O atom has moved 1.4 Å off its site.", "At a charge of +1, HSE06 leaves a force of 0.7 eV/Å, net of any in the perfect cell, on an atom, so that state might gain up to some tenths of an eV by relaxing."]}, "run_times": {"this_property": ["Our DFT code, r²SCAN single point (11 atoms, 64 k-points): 6 s on 4 vCPUs (AMD EPYC).", "Our DFT code, HSE06 single point with band energies (11 atoms, 147 k-points, bands at 2 k-points): 84 s on 16 vCPUs (AMD EPYC).", "Our DFT code, r²SCAN single point with band energies (11 atoms, 147 k-points, bands at 4 k-points): 22 s on 4 vCPUs (Intel Xeon).", "Our DFT code, r²SCAN DFPT Γ-point phonons, permittivity and Born charges with their ground state (11 atoms, 100 k-points, further k-points of its own for the field's response): 35 s on 16 vCPUs (AMD EPYC).", "pydefect, finite-size charge corrections, 17 runs: 2 to 3 s each on 4 vCPUs, summing to 42 s.", "Its runs, timed or not, include those on the perfect crystal, and the semilocal search for the defect's structures."]}}